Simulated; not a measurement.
{"material": "amorphous Hf₀.₉Zr₀.₁O₂ on Si", "family": "amorphous insulators on silicon, germanium and other cubic channels", "design": {"channel": "Si", "host": "Hf", "guest": "Zr", "share": 0.1, "nitrogen": 0}, "what": "one periodic stack of partly crystallised Hf₀.₉Zr₀.₁O₂ and Si(001), with two interfaces", "formula": "Hf33Zr4O90Si88", "method": "A stack is periodic, with two abrupt interfaces on Si(001), and has no native oxide, interlayer, hydrogen or fixed charge. The insulator has just enough extra anions to take the electrons of the faces' cut bonds. The insulator was melted and quenched between the faces by the learned potential PET-MAD, with every mass set to 25 u, under restraints that keep the channel whole, its back bonds free of anions, the anions apart and the film unpolarised. Then r²SCAN relaxed it for up to about eight steps at one k-point, with the channel's inner planes held, and lined up the two sides by the potentials at their atoms. The insulator's edges are medians over 6 cells of the glass alone, which PET-MAD quenched and r²SCAN relaxed. They are from PBE0 with 1/ε∞ of exact exchange, in one snapshot of PET-MAD's zero-point and 300 K vibrations. The channel's edges are HSE06's at r²SCAN's lattice, with the valence edge raised as spin–orbit coupling raises r²SCAN's. The code is our DFT code, but for the channel's lattice and spin–orbit shift and the glass's ε∞, which are VASP's.", "check_against_measurements": {"summary": "This method failed its check, against internal photoemission from one group on 12 channels and photoemission from seven groups on silicon. Between channels, a change in the insulator's conduction edge over the channel's valence edge was 0.68 eV off (root mean square), where 0.5 was allowed and predicting no change gives 0.70. A change of insulator was 0.69 eV off for electrons, against 0.64, and 0.87 for holes, against 0.92. Without silica, both were about twice as far off as predicting no change. Against internal photoemission, the conduction edges of insulators other than silica lay 0.5 eV too low on silicon, on average, and 0.5 eV too high on germanium. Barriers for holes were 0.7 eV too high on average, and Al₂O₃'s and HfO₂'s on silicon 0.9 to 2.3 eV too high. Nine of the alloy channels weren't compared, SiGe among them. The channel's gap, which the barrier for electrons subtracts, is unchecked, as are the density, the permittivity and the bonds.", "properties": {}}, "caveats": ["The potential feels no long-range field, and it sets where the ions near the interface end up, and so the interface's dipole. Melting eight pairs again in r²SCAN moved their mean barriers by up to 0.7 eV, and the standard errors leave that out.", "A stack has a gap if r²SCAN gives it over 0.3 eV at its one k-point. The others are averaged in, and the mean is unsound if they are the majority.", "By our own rule, a cell is partly crystallised if its cations' strongest Bragg peak is over half a perfect crystal's. Glassy ones have 0.15 to 0.4 of it, and some lie between.", "The hybrid's gaps of these glasses can miss those of real films by about 2 eV either way. Silica's is 9.9 eV against a measured 8.9 (Afanas'ev and Stesmans, 2000)."], "against_photoemission": "This very pair wasn't compared. In the check's HfO₂ on Si, the insulator's conduction edge over the channel's valence edge is 0.65 eV below the median of 3 series of measurements (whose values span 0.1 eV), and the barrier for holes is 1.12 eV above the median of 6 series of measurements (whose values span 0.6 eV). In the check's Hf₀.₉Si₀.₁O₂ on Si, the insulator's conduction edge over the channel's valence edge is 0.25 eV below one group's measured value, and the barrier for holes is 0.63 eV above one group's measured value. This design may miss by another amount.", "this_stack": {"electron_barrier_ev": 1.293, "hole_barrier_ev": 3.715, "r2scan_gap_at_one_k_point_ev": 1.226}, "mean_of_all_stacks": {"electron_barrier_ev": 1.395, "hole_barrier_ev": 3.613, "percent_with_a_gap": 100.0}, "partly_crystallised": true, "strongest_bragg_peak_of_the_cations": 0.519, "mean_atom_of_the_channel_faces": {"bonds_to_insulator_anions": 2.125, "bonds_to_insulator_cations": 0.0, "bonds_along_the_face": 0.0, "share_with_under_four_bonds": 0.0}, "largest_force_left_ev_angstrom": 0.122, "quench_ps": 13.8, "structure_from_learned_potential": {"lattice_angstrom": [[10.88, 0.0, 0.0], [0.0, 10.88, 0.0], [0.0, 0.0, 29.113]], "sites_fractional": [["Si", 0.0326, 0.0323, 0.4642], ["Si", 0.2457, 0.231, 0.4675], ["Si", 0.9839, 0.4685, 0.472], ["Si", 0.259, 0.7785, 0.4704], ["Si", 0.47, 0.9815, 0.4694], ["Si", 0.766, 0.2748, 0.4638], ["Si", 0.5451, 0.519, 0.4722], ["Si", 0.7495, 0.7282, 0.4712], ["Si", 0.1309, 0.3739, 0.4233], ["Si", 0.3779, 0.1221, 0.4183], ["Si", 0.129, 0.8813, 0.4183], ["Si", 0.3774, 0.6228, 0.4299], ["Si", 0.6307, 0.3839, 0.4171], ["Si", 0.877, 0.1286, 0.4209], ["Si", 0.6292, 0.8748, 0.4274], ["Si", 0.8843, 0.6199, 0.4226], ["Si", 0.0032, 0.2528, 0.3743], ["Si", 0.2525, 0.0023, 0.3714], ["Si", 0.0016, 0.7506, 0.3748], ["Si", 0.254, 0.5033, 0.3774], ["Si", 0.5023, 0.2528, 0.3739], ["Si", 0.7491, 0.9989, 0.3764], ["Si", 0.5006, 0.7493, 0.3783], ["Si", 0.7568, 0.5062, 0.3723], ["Si", 0.125, 0.125, 0.327], ["Si", 0.375, 0.375, 0.327], ["Si", 0.125, 0.625, 0.327], ["Si", 0.375, 0.875, 0.327], ["Si", 0.625, 0.125, 0.327], ["Si", 0.875, 0.375, 0.327], ["Si", 0.625, 0.625, 0.327], ["Si", 0.875, 0.875, 0.327], ["Si", 0.0, 0.0, 0.2803], ["Si", 0.25, 0.25, 0.2803], ["Si", 0.0, 0.5, 0.2803], ["Si", 0.25, 0.75, 0.2803], ["Si", 0.5, 0.0, 0.2803], ["Si", 0.75, 0.25, 0.2803], ["Si", 0.5, 0.5, 0.2803], ["Si", 0.75, 0.75, 0.2803], ["Si", 0.125, 0.375, 0.2336], ["Si", 0.375, 0.125, 0.2336], ["Si", 0.125, 0.875, 0.2336], ["Si", 0.375, 0.625, 0.2336], ["Si", 0.625, 0.375, 0.2336], ["Si", 0.875, 0.125, 0.2336], ["Si", 0.625, 0.875, 0.2336], ["Si", 0.875, 0.625, 0.2336], ["Si", 0.0, 0.25, 0.1868], ["Si", 0.25, 0.0, 0.1868], ["Si", 0.0, 0.75, 0.1868], ["Si", 0.25, 0.5, 0.1868], ["Si", 0.5, 0.25, 0.1868], ["Si", 0.75, 0.0, 0.1868], ["Si", 0.5, 0.75, 0.1868], ["Si", 0.75, 0.5, 0.1868], ["Si", 0.125, 0.125, 0.1401], ["Si", 0.375, 0.375, 0.1401], ["Si", 0.125, 0.625, 0.1401], ["Si", 0.375, 0.875, 0.1401], ["Si", 0.625, 0.125, 0.1401], ["Si", 0.875, 0.375, 0.1401], ["Si", 0.625, 0.625, 0.1401], ["Si", 0.875, 0.875, 0.1401], ["Si", 0.9985, 0.9988, 0.0935], ["Si", 0.242, 0.2552, 0.0927], ["Si", 0.0006, 0.4981, 0.0919], ["Si", 0.2503, 0.7518, 0.0937], ["Si", 0.5002, 0.0016, 0.0941], ["Si", 0.7488, 0.2505, 0.0922], ["Si", 0.5028, 0.5005, 0.0916], ["Si", 0.7503, 0.7499, 0.0903], ["Si", 0.121, 0.3777, 0.0409], ["Si", 0.3699, 0.1246, 0.0503], ["Si", 0.123, 0.8737, 0.047], ["Si", 0.3761, 0.6309, 0.0471], ["Si", 0.6246, 0.3709, 0.0427], ["Si", 0.8774, 0.1254, 0.0468], ["Si", 0.6269, 0.8874, 0.0454], ["Si", 0.8724, 0.6128, 0.0432], ["Si", 0.0045, 0.2334, 0.9955], ["Si", 0.2303, 0.0205, 0.0029], ["Si", 0.0225, 0.7235, 0.0027], ["Si", 0.2594, 0.5047, 0.998], ["Si", 0.4569, 0.2749, 0.0033], ["Si", 0.7468, 0.0179, 0.996], ["Si", 0.5043, 0.7575, 0.0018], ["Si", 0.7812, 0.454, 0.9943], ["O", 0.9491, 0.7533, 0.7806], ["Hf", 0.8135, 0.2138, 0.9158], ["O", 0.4108, 0.3885, 0.7165], ["O", 0.1863, 0.4798, 0.7351], ["Hf", 0.279, 0.546, 0.7898], ["O", 0.2283, 0.4884, 0.5938], ["O", 0.6581, 0.6378, 0.6181], ["O", 0.2324, 0.7845, 0.8875], ["O", 0.7224, 0.7064, 0.7959], ["O", 0.0354, 0.1932, 0.6831], ["O", 0.695, 0.1783, 0.7876], ["O", 0.6584, 0.4222, 0.7715], ["O", 0.832, 0.7599, 0.5169], ["Hf", 0.8643, 0.116, 0.8107], ["Hf", 0.3788, 0.8789, 0.9024], ["O", 0.4402, 0.1456, 0.7667], ["Hf", 0.0016, 0.096, 0.6247], ["O", 0.4575, 0.21, 0.9524], ["Hf", 0.5972, 0.0452, 0.7476], ["Zr", 0.0586, 0.3673, 0.8504], ["O", 0.9924, 0.9973, 0.7827], ["Hf", 0.8977, 0.8799, 0.9059], ["O", 0.5373, 0.4453, 0.5213], ["O", 0.1288, 0.6226, 0.9866], ["O", 0.8571, 0.4736, 0.6085], ["O", 0.2055, 0.6687, 0.6557], ["O", 0.2717, 0.5313, 0.9404], ["Hf", 0.1274, 0.6435, 0.9121], ["O", 0.445, 0.3616, 0.5918], ["O", 0.0773, 0.4488, 0.6603], ["Hf", 0.5333, 0.5162, 0.7302], ["Hf", 0.2897, 0.1727, 0.8128], ["Hf", 0.2699, 0.2886, 0.5863], ["O", 0.9229, 0.2442, 0.7617], ["O", 0.1733, 0.7491, 0.5183], ["O", 0.0334, 0.5026, 0.5227], ["O", 0.3325, 0.0671, 0.8739], ["O", 0.5004, 0.8903, 0.7792], ["O", 0.2701, 0.3089, 0.6562], ["Hf", 0.0473, 0.3542, 0.7196], ["Hf", 0.6213, 0.8384, 0.833], ["O", 0.8367, 0.9281, 0.9665], ["Hf", 0.3716, 0.9776, 0.632], ["O", 0.3418, 0.1232, 0.5916], ["O", 0.4144, 0.655, 0.5641], ["O", 0.9893, 0.188, 0.9371], ["Hf", 0.1526, 0.1119, 0.9091], ["O", 0.0563, 0.962, 0.8795], ["Hf", 0.0888, 0.8553, 0.8165], ["O", 0.9976, 0.5146, 0.889], ["O", 0.4566, 0.4946, 0.8027], ["O", 0.3687, 0.3914, 0.9942], ["O", 0.6575, 0.2636, 0.8815], ["O", 0.2418, 0.3607, 0.8179], ["O", 0.7533, 0.7712, 0.8836], ["O", 0.9913, 0.4803, 0.8002], ["O", 0.6735, 0.9005, 0.6984], ["Zr", 0.6658, 0.0636, 0.6393], ["O", 0.998, 0.7626, 0.9482], ["O", 0.4374, 0.2726, 0.8522], ["O", 0.6849, 0.2322, 0.5068], ["Hf", 0.7946, 0.7923, 0.7418], ["O", 0.5044, 0.7417, 0.8726], ["O", 0.4519, 0.5776, 0.6564], ["O", 0.1592, 0.8519, 0.7156], ["O", 0.8936, 0.2704, 0.8546], ["Zr", 0.5254, 0.233, 0.5402], ["O", 0.9892, 0.9682, 0.6798], ["Hf", 0.1097, 0.0395, 0.7266], ["Zr", 0.7575, 0.3062, 0.7321], ["Hf", 0.9935, 0.8063, 0.5431], ["Hf", 0.6363, 0.6178, 0.9094], ["O", 0.0774, 0.2656, 0.5886], ["O", 0.2352, 0.977, 0.7855], ["O", 0.9977, 0.7393, 0.8632], ["O", 0.5109, 0.4838, 0.8934], ["O", 0.1359, 0.1331, 0.481], ["O", 0.2014, 0.3, 0.9069], ["Hf", 0.2702, 0.4982, 0.6715], ["Hf", 0.8892, 0.6123, 0.8299], ["O", 0.2581, 0.9873, 0.9481], ["O", 0.4292, 0.8392, 0.9644], ["O", 0.8724, 0.3704, 0.4813], ["O", 0.8328, 0.1015, 0.6142], ["O", 0.1366, 0.135, 0.9888], ["O", 0.8255, 0.0483, 0.877], ["Hf", 0.7891, 0.5508, 0.6628], ["O", 0.0424, 0.6746, 0.5932], ["O", 0.9906, 0.9655, 0.5109], ["O", 0.2554, 0.0562, 0.6797], ["O", 0.5545, 0.9128, 0.6178], ["O", 0.0113, 0.9087, 0.6002], ["O", 0.665, 0.6629, 0.7101], ["O", 0.4109, 0.8412, 0.6855], ["O", 0.3169, 0.2755, 0.5148], ["Hf", 0.5179, 0.147, 0.8954], ["O", 0.5949, 0.6721, 0.9717], ["O", 0.2246, 0.5496, 0.8581], ["O", 0.7411, 0.9486, 0.7858], ["O", 0.8965, 0.7137, 0.6831], ["O", 0.3669, 0.8771, 0.4845], ["O", 0.7455, 0.5038, 0.9441], ["O", 0.4999, 0.0635, 0.5137], ["Hf", 0.5661, 0.7653, 0.6615], ["O", 0.2024, 0.2077, 0.7478], ["Hf", 0.359, 0.2076, 0.7045], ["Hf", 0.3305, 0.4186, 0.8877], ["Hf", 0.5194, 0.5306, 0.5889], ["O", 0.1156, 0.1719, 0.8418], ["O", 0.7101, 0.1478, 0.7011], ["Hf", 0.3288, 0.8265, 0.7483], ["O", 0.64, 0.6314, 0.4855], ["O", 0.691, 0.114, 0.9561], ["O", 0.6001, 0.1788, 0.5971], ["O", 0.7301, 0.5238, 0.8538], ["O", 0.2185, 0.7284, 0.7941], ["O", 0.5516, 0.9731, 0.8769], ["O", 0.2572, 0.8583, 0.6049], ["Hf", 0.2432, 0.6842, 0.5846], ["Hf", 0.0294, 0.4566, 0.5914], ["O", 0.6593, 0.4264, 0.684], ["Hf", 0.0546, 0.7939, 0.6584], ["Hf", 0.5963, 0.4009, 0.8369], ["O", 0.4938, 0.0879, 0.6817], ["O", 0.3883, 0.6444, 0.7417], ["O", 0.8643, 0.3298, 0.9779], ["O", 0.8823, 0.4372, 0.7105]]}, "structure_after_r2scan": {"lattice_angstrom": [[10.88, 0.0, 0.0], [0.0, 10.88, 0.0], [0.0, 0.0, 29.113]], "sites_fractional": [["Si", 0.0329, 0.031, 0.4635], ["Si", 0.2439, 0.2288, 0.4667], ["Si", 0.983, 0.4705, 0.4705], ["Si", 0.2587, 0.7799, 0.4703], ["Si", 0.4678, 0.9813, 0.4681], ["Si", 0.7662, 0.2763, 0.4641], ["Si", 0.5406, 0.5211, 0.4707], ["Si", 0.7452, 0.7278, 0.4693], ["Si", 0.1311, 0.3746, 0.4234], ["Si", 0.3765, 0.1214, 0.4177], ["Si", 0.1286, 0.8808, 0.418], ["Si", 0.3751, 0.6242, 0.4298], ["Si", 0.629, 0.383, 0.4175], ["Si", 0.8756, 0.1279, 0.4219], ["Si", 0.6279, 0.8761, 0.4272], ["Si", 0.8827, 0.6205, 0.4222], ["Si", 0.0025, 0.2522, 0.3746], ["Si", 0.2518, 0.0016, 0.3708], ["Si", 0.001, 0.7503, 0.3743], ["Si", 0.2537, 0.5033, 0.3768], ["Si", 0.5019, 0.2521, 0.3735], ["Si", 0.7492, 0.9993, 0.3761], ["Si", 0.5004, 0.7499, 0.3779], ["Si", 0.7555, 0.5049, 0.3721], ["Si", 0.125, 0.125, 0.327], ["Si", 0.375, 0.375, 0.327], ["Si", 0.125, 0.625, 0.327], ["Si", 0.375, 0.875, 0.327], ["Si", 0.625, 0.125, 0.327], ["Si", 0.875, 0.375, 0.327], ["Si", 0.625, 0.625, 0.327], ["Si", 0.875, 0.875, 0.327], ["Si", 0.0, 0.0, 0.2803], ["Si", 0.25, 0.25, 0.2803], ["Si", 0.0, 0.5, 0.2803], ["Si", 0.25, 0.75, 0.2803], ["Si", 0.5, 0.0, 0.2803], ["Si", 0.75, 0.25, 0.2803], ["Si", 0.5, 0.5, 0.2803], ["Si", 0.75, 0.75, 0.2803], ["Si", 0.125, 0.375, 0.2336], ["Si", 0.375, 0.125, 0.2336], ["Si", 0.125, 0.875, 0.2336], ["Si", 0.375, 0.625, 0.2336], ["Si", 0.625, 0.375, 0.2336], ["Si", 0.875, 0.125, 0.2336], ["Si", 0.625, 0.875, 0.2336], ["Si", 0.875, 0.625, 0.2336], ["Si", 0.0, 0.25, 0.1868], ["Si", 0.25, 0.0, 0.1868], ["Si", 0.0, 0.75, 0.1868], ["Si", 0.25, 0.5, 0.1868], ["Si", 0.5, 0.25, 0.1868], ["Si", 0.75, 0.0, 0.1868], ["Si", 0.5, 0.75, 0.1868], ["Si", 0.75, 0.5, 0.1868], ["Si", 0.125, 0.125, 0.1401], ["Si", 0.375, 0.375, 0.1401], ["Si", 0.125, 0.625, 0.1401], ["Si", 0.375, 0.875, 0.1401], ["Si", 0.625, 0.125, 0.1401], ["Si", 0.875, 0.375, 0.1401], ["Si", 0.625, 0.625, 0.1401], ["Si", 0.875, 0.875, 0.1401], ["Si", 0.9986, 0.9985, 0.094], ["Si", 0.2415, 0.2541, 0.0926], ["Si", 0.9995, 0.498, 0.0917], ["Si", 0.2504, 0.7511, 0.0938], ["Si", 0.4997, 0.001, 0.0942], ["Si", 0.7488, 0.2495, 0.0924], ["Si", 0.5027, 0.4991, 0.092], ["Si", 0.749, 0.7496, 0.0902], ["Si", 0.1181, 0.3753, 0.0406], ["Si", 0.3684, 0.1222, 0.0499], ["Si", 0.1213, 0.8726, 0.0472], ["Si", 0.3746, 0.6273, 0.0475], ["Si", 0.6223, 0.368, 0.0427], ["Si", 0.8758, 0.1222, 0.0472], ["Si", 0.6225, 0.8843, 0.0449], ["Si", 0.8689, 0.6118, 0.0425], ["Si", 0.9984, 0.2315, 0.9952], ["Si", 0.2266, 0.0198, 0.0033], ["Si", 0.0206, 0.7221, 0.0034], ["Si", 0.2579, 0.5016, 0.9989], ["Si", 0.4551, 0.2718, 0.0032], ["Si", 0.7463, 0.0128, 0.9974], ["Si", 0.4995, 0.7529, 0.0018], ["Si", 0.776, 0.4523, 0.9943], ["O", 0.9317, 0.7575, 0.7804], ["Hf", 0.803, 0.2134, 0.9169], ["O", 0.4026, 0.3812, 0.716], ["O", 0.1744, 0.4692, 0.7349], ["Hf", 0.2661, 0.5392, 0.7899], ["O", 0.2197, 0.4847, 0.5932], ["O", 0.6493, 0.6307, 0.6169], ["O", 0.2232, 0.7842, 0.8849], ["O", 0.7044, 0.7027, 0.7921], ["O", 0.026, 0.1839, 0.6806], ["O", 0.6852, 0.1762, 0.7872], ["O", 0.6489, 0.4196, 0.7711], ["O", 0.8252, 0.7614, 0.5156], ["Hf", 0.8559, 0.1151, 0.8113], ["Hf", 0.3692, 0.8738, 0.9022], ["O", 0.4277, 0.1414, 0.7667], ["Hf", 0.9887, 0.0888, 0.6221], ["O", 0.4568, 0.208, 0.9517], ["Hf", 0.5846, 0.0443, 0.7473], ["Zr", 0.0439, 0.3683, 0.8529], ["O", 0.9823, 0.9945, 0.7835], ["Hf", 0.8898, 0.8738, 0.9059], ["O", 0.5279, 0.4491, 0.5206], ["O", 0.1303, 0.6245, 0.9875], ["O", 0.8483, 0.4684, 0.608], ["O", 0.1949, 0.6602, 0.6559], ["O", 0.2682, 0.5269, 0.941], ["Hf", 0.1216, 0.6363, 0.9135], ["O", 0.4356, 0.3558, 0.5911], ["O", 0.0673, 0.4433, 0.6584], ["Hf", 0.5225, 0.5113, 0.7295], ["Hf", 0.2732, 0.1703, 0.8128], ["Hf", 0.2604, 0.2823, 0.5854], ["O", 0.9145, 0.2407, 0.7608], ["O", 0.1722, 0.7478, 0.518], ["O", 0.0311, 0.506, 0.5218], ["O", 0.3205, 0.0624, 0.8722], ["O", 0.4865, 0.8844, 0.7778], ["O", 0.2589, 0.3032, 0.6559], ["Hf", 0.039, 0.344, 0.716], ["Hf", 0.6068, 0.8352, 0.8313], ["O", 0.8304, 0.9204, 0.9664], ["Hf", 0.3551, 0.9691, 0.6325], ["O", 0.3144, 0.1123, 0.5936], ["O", 0.408, 0.6585, 0.5685], ["O", 0.9811, 0.1865, 0.937], ["Hf", 0.1442, 0.1076, 0.91], ["O", 0.0474, 0.955, 0.8801], ["Hf", 0.0816, 0.8505, 0.8181], ["O", 0.0108, 0.4914, 0.9012], ["O", 0.4451, 0.4898, 0.802], ["O", 0.3668, 0.3882, 0.9937], ["O", 0.6467, 0.2566, 0.8808], ["O", 0.2269, 0.358, 0.8182], ["O", 0.7494, 0.7625, 0.8792], ["O", 0.972, 0.4895, 0.807], ["O", 0.6622, 0.8968, 0.6952], ["Zr", 0.6502, 0.059, 0.6386], ["O", 0.9933, 0.7587, 0.9485], ["O", 0.426, 0.2693, 0.8507], ["O", 0.688, 0.239, 0.5092], ["Hf", 0.7802, 0.7919, 0.7386], ["O", 0.4968, 0.737, 0.8723], ["O", 0.4436, 0.5694, 0.6566], ["O", 0.1461, 0.8449, 0.7147], ["O", 0.8809, 0.2685, 0.8547], ["Zr", 0.523, 0.2356, 0.5375], ["O", 0.9787, 0.9621, 0.6782], ["Hf", 0.0962, 0.032, 0.7263], ["Zr", 0.7474, 0.3031, 0.7319], ["Hf", 0.9872, 0.8028, 0.5409], ["Hf", 0.626, 0.6112, 0.909], ["O", 0.0667, 0.2628, 0.5867], ["O", 0.2218, 0.9691, 0.7851], ["O", 0.9895, 0.7271, 0.8634], ["O", 0.5022, 0.4777, 0.8931], ["O", 0.1348, 0.1319, 0.4815], ["O", 0.2018, 0.2887, 0.9073], ["Hf", 0.2607, 0.493, 0.6716], ["Hf", 0.863, 0.6264, 0.8274], ["O", 0.2566, 0.9864, 0.9484], ["O", 0.4176, 0.827, 0.9638], ["O", 0.8737, 0.3709, 0.4811], ["O", 0.8195, 0.0999, 0.6153], ["O", 0.1303, 0.1314, 0.9877], ["O", 0.8187, 0.044, 0.8771], ["Hf", 0.7814, 0.546, 0.6625], ["O", 0.0337, 0.6712, 0.5924], ["O", 0.9912, 0.9624, 0.5103], ["O", 0.2469, 0.0467, 0.6824], ["O", 0.5368, 0.9077, 0.6163], ["O", 0.9919, 0.9033, 0.5987], ["O", 0.6529, 0.6598, 0.7081], ["O", 0.3993, 0.8301, 0.6845], ["O", 0.3146, 0.2717, 0.5149], ["Hf", 0.5043, 0.1437, 0.8935], ["O", 0.5923, 0.67, 0.9712], ["O", 0.2198, 0.5478, 0.8586], ["O", 0.7265, 0.9452, 0.7837], ["O", 0.8859, 0.7091, 0.6822], ["O", 0.3653, 0.8785, 0.4858], ["O", 0.7366, 0.4952, 0.9431], ["O", 0.4981, 0.0676, 0.5117], ["Hf", 0.5539, 0.7586, 0.6586], ["O", 0.1888, 0.2023, 0.7472], ["Hf", 0.347, 0.2017, 0.7044], ["Hf", 0.3217, 0.4143, 0.8881], ["Hf", 0.5107, 0.5253, 0.5882], ["O", 0.1016, 0.1685, 0.8424], ["O", 0.6944, 0.1464, 0.7005], ["Hf", 0.3147, 0.8183, 0.747], ["O", 0.637, 0.6309, 0.485], ["O", 0.6909, 0.1109, 0.9583], ["O", 0.5833, 0.1707, 0.5959], ["O", 0.7159, 0.5213, 0.8528], ["O", 0.2053, 0.7217, 0.793], ["O", 0.5414, 0.9693, 0.8753], ["O", 0.231, 0.8517, 0.6091], ["Hf", 0.2322, 0.6778, 0.5842], ["Hf", 0.0195, 0.452, 0.5895], ["O", 0.6509, 0.4225, 0.6839], ["Hf", 0.0462, 0.7892, 0.656], ["Hf", 0.5853, 0.3952, 0.8362], ["O", 0.4805, 0.0814, 0.6812], ["O", 0.3718, 0.635, 0.7402], ["O", 0.8603, 0.3277, 0.9784], ["O", 0.8744, 0.4313, 0.7094]]}, "definitions": "The barrier for holes is the channel's valence edge less the insulator's, and that for electrons is the insulator's conduction edge less the channel's. By our own rule, the glass's valence edge passes over one filled level for every 20 anions, which in oxides usually puts it 0.2 to 0.7 eV under the highest, and with nitrogen can put it further. Its conduction edge passes over up to as many empty levels that are spread over fewer than ten atoms.", "run_times": ["r²SCAN and HSE06 on the channel's crystal in our DFT code (8 atoms): 26 s on 16 vCPUs (Intel Xeon).", "melt, quench and vibrations of the glass with PET-MAD, 6 runs (99 atoms): 1,699 to 2,197 s each on 4 vCPUs (AMD EPYC).", "r²SCAN relaxation of the glass in our DFT code, 6 runs (99 atoms): 256 to 1,039 s each on 16 vCPUs (AMD EPYC, Intel Xeon).", "levels of the glass in our DFT code, once with HSE06 and twice with dielectric-dependent PBE0, 6 runs (99 atoms): 452 to 1,726 s each on 16 vCPUs (AMD EPYC, Intel Xeon).", "melt and quench of the insulator on the channel with PET-MAD, 10 runs (215 atoms): 509 to 4,588 s each on 16 vCPUs (AMD EPYC, Intel Xeon).", "r²SCAN relaxation of the stack in our DFT code, 10 runs (215 atoms): 148 to 418 s each on 16 vCPUs (AMD EPYC, Intel Xeon)."]}